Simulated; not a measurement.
{"material": "amorphous Ni₇₀W₃₀", "nominal_atomic_percent": {"Ni": 70.0, "W": 30.0}, "how_its_cells_were_made": "The learned potential PET-MAD-S 1.6 cooled 6 melts of about 100 atoms (starting temperature 2100 to 2200 K) at 16 to 150 K/ps, with its pressure corrected to DFT's, to 45% of their starting temperature, and then to 300 K in a few ps. VASP, in r²SCAN at one k-point, without spin, then relaxed each glass's atoms and volume at 0 K. So fast a quench leaves more disorder than a real glass has, and the composition may really crystallise or unmix.", "cell": "Number 2 of 6. One cell's values scatter about the glass's.", "atoms_in_the_cell": {"Ni": 70, "W": 30}, "structure": {"method": "A learned potential's quench, relaxed in r²SCAN by VASP.", "cubic_cell_side_angstrom": 10.665, "positions_angstrom": {"Ni": [[4.55, 0.26, 9.65], [1.7, 4.97, 4.45], [10.36, 5.19, 5.73], [2.03, 0.69, 6.47], [4.64, 8.18, 5.22], [0.74, 8.5, 2.34], [4.53, 3.66, 6.64], [7.9, 4.78, 5.69], [5.89, 5.46, 7.07], [10.3, 0.58, 5.65], [1.97, 8.27, 8.63], [0.13, 5.04, 0.09], [6.37, 8.05, 6.99], [6.81, 1.97, 1.6], [3.31, 7.31, 1.77], [7.29, 8.19, 1.96], [3.57, 5.15, 2.87], [10.2, 4.41, 3.44], [2.95, 1.25, 3.12], [0.73, 9.52, 10.36], [5.14, 8.58, 9.13], [6.99, 3.92, 10.47], [8.57, 9.69, 5.88], [9.96, 2.07, 3.1], [7.15, 6.07, 1.08], [4.57, 0.6, 1.42], [3.63, 6.75, 9.88], [4.21, 1.54, 5.9], [0.06, 6.7, 4.01], [1.88, 6.25, 6.49], [10.62, 7.26, 7.19], [1.29, 3.37, 9.2], [4.89, 5.22, 0.61], [9.31, 3.23, 9.83], [9.78, 10.37, 3.44], [6.35, 6.5, 5.14], [8.16, 6.17, 7.7], [3.19, 4.92, 8.15], [9.02, 10.11, 9.55], [9.07, 8.22, 3.47], [5.09, 4.16, 8.94], [8.18, 1.03, 4.61], [7.62, 8.07, 10.11], [7.58, 1.57, 9.72], [1.12, 2.27, 4.72], [2.25, 8.8, 6.28], [8.61, 8.46, 7.87], [1.31, 5.82, 2.16], [2.87, 9.58, 2.42], [1.36, 5.96, 8.93], [0.29, 1.99, 7.45], [6.96, 8.63, 4.41], [1.43, 7.24, 0.27], [4.2, 2.99, 2.05], [3.75, 10.25, 4.7], [6.82, 2.51, 5.81], [7.97, 5.85, 3.41], [3.27, 2.16, 8.33], [7.87, 3.24, 3.7], [8.96, 1.12, 1.0], [3.4, 3.25, 4.48], [8.52, 1.18, 7.41], [5.39, 7.76, 0.65], [7.44, 10.48, 2.75], [6.25, 4.24, 2.2], [3.93, 5.75, 5.28], [0.08, 8.7, 5.23], [2.19, 0.07, 8.89], [0.17, 2.82, 0.88], [8.6, 5.64, 9.95]], "W": [[5.74, 1.77, 7.9], [6.62, 10.23, 0.39], [6.25, 10.57, 5.78], [0.12, 9.85, 7.62], [10.14, 4.69, 8.07], [10.09, 7.54, 9.61], [2.6, 1.62, 0.28], [9.44, 2.92, 5.73], [1.96, 3.62, 6.58], [3.2, 9.16, 0.04], [6.2, 6.25, 9.34], [1.74, 3.34, 2.54], [2.46, 7.48, 4.09], [1.41, 10.4, 4.24], [5.08, 2.48, 10.53], [5.43, 6.71, 2.97], [0.0, 1.17, 9.71], [3.98, 7.15, 7.41], [7.66, 3.64, 8.0], [5.68, 4.2, 4.46], [5.2, 9.34, 2.88], [9.32, 9.31, 1.15], [5.5, 1.45, 3.71], [4.12, 10.07, 7.31], [9.6, 6.64, 1.57], [0.74, 0.49, 1.69], [6.84, 10.11, 8.37], [8.72, 4.0, 1.51], [8.67, 7.19, 5.61], [2.61, 4.53, 0.26]]}}, "density": {"method": "The volume that VASP's r²SCAN gave after the learned potential's quench.", "known_error": "Against 31 measured amorphous metals it was 3% high on average, and its root-mean-square error in a change was 9%.", "g_per_cm3": 13.2}, "resistivity": {"method": "Calculated by the Kubo–Greenwood formula, in r²SCAN without spin, by our plane-wave PAW DFT code, at 500 eV on a shifted 3×3×3 mesh. The formula's delta function is broadened to a half-width of 0.1 eV at 1/e of its height. The conductivity is averaged over the axes. The structure is VASP's relaxed one, with no thermal motion, so the temperature enters only by the Fermi function. Spin–orbit coupling, localisation beyond the cell, and a real sample's impurities, voids and surfaces are left out.", "known_error": "It narrowly missed our bar on 93 measured amorphous metals with under 40% of Mn, Fe and Co. It was about 10% low on average, and the root-mean-square error of the logarithm was 26% (32% among films), against 53% for one constant. By a split made afterwards, the 71 that are based on transition metals give 21% against 28%, with 83% of clearly different pairs in the right order, where our bar is 85%. All ten that measure over 300 µΩ cm came out at 0.4 to 0.7 of that. Only one of the 93 held nitrogen, and none was a boride or phosphide of an early transition metal.", "cautions": ["Some of these results are doubtful; see the notes after them."], "at_300_k_microohm_cm": 160.0, "at_other_broadenings_microohm_cm": {"0.05 eV": 174.0, "0.2 eV": 155.0, "0.4 eV": 149.0}, "notes_on_the_results": {"cautions": ["In this cell, the program found no broadening at which the conductivity is level at 300 K.", "Among the checked alloys that were calculated at 100 to 200 µΩ cm, one constant did as well as this method (22%), so a small difference from another such alloy may not be real."]}}, "density_of_states": {"method": "Our sums over the same levels, in r²SCAN without spin, by our plane-wave PAW DFT code, each broadened by exp(−x²/s²) with s = 0.15 eV, and counting both spins.", "known_error": "It wasn't checked against measurements. A measured Sommerfeld coefficient is larger than the bare one, by the electrons' coupling to vibrations and spins.", "at_the_fermi_level_per_ev_and_atom": 0.81}, "run_times": ["r²SCAN ground state and Kubo–Greenwood sums in our DFT code (100 atoms): 239 s on 16 vCPUs (AMD EPYC)."]}